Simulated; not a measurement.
{"material": "amorphous Hf₀.₉Sc₀.₁O₁.₉₅ on AlGaAs₂", "family": "amorphous insulators on silicon, germanium and other cubic channels", "design": {"channel": "AlGaAs2", "host": "Hf", "guest": "Sc", "share": 0.1, "nitrogen": 0}, "what": "one periodic stack of amorphous Hf₀.₉Sc₀.₁O₁.₉₅ and AlGaAs₂(001), with two interfaces", "formula": "Al24Ga24Hf39Sc4As40O96", "method": "A stack is periodic, with two abrupt interfaces on AlGaAs₂(001), and has no native oxide, interlayer, hydrogen or fixed charge. Both of the channel's faces end in Al and Ga. The insulator has just enough extra anions to take the electrons of the faces' cut bonds. The channel is an unstrained, ordered cell of eight atoms, and not a random alloy. The insulator was melted and quenched between the faces by the learned potential PET-MAD, with every mass set to 25 u, under restraints that keep the channel whole, its back bonds free of anions, the anions apart and the film unpolarised. Then r²SCAN relaxed it for up to about eight steps at one k-point, with the channel's inner planes held, and lined up the two sides by the potentials at their atoms. The insulator's edges are medians over 6 cells of the glass alone, which PET-MAD quenched and r²SCAN relaxed. They are from PBE0 with 1/ε∞ of exact exchange, in one snapshot of PET-MAD's zero-point and 300 K vibrations. The channel's edges are HSE06's at r²SCAN's lattice, with the valence edge raised as spin–orbit coupling raises r²SCAN's. The code is our DFT code, but for the channel's lattice and spin–orbit shift and the glass's ε∞, which are VASP's.", "check_against_measurements": {"summary": "This method failed its check, against internal photoemission from one group on 12 channels and photoemission from seven groups on silicon. Between channels, a change in the insulator's conduction edge over the channel's valence edge was 0.68 eV off (root mean square), where 0.5 was allowed and predicting no change gives 0.70. A change of insulator was 0.69 eV off for electrons, against 0.64, and 0.87 for holes, against 0.92. Without silica, both were about twice as far off as predicting no change. Against internal photoemission, the conduction edges of insulators other than silica lay 0.5 eV too low on silicon, on average, and 0.5 eV too high on germanium. Barriers for holes were 0.7 eV too high on average, and Al₂O₃'s and HfO₂'s on silicon 0.9 to 2.3 eV too high. Nine of the alloy channels weren't compared, SiGe among them. The channel's gap, which the barrier for electrons subtracts, is unchecked, as are the density, the permittivity and the bonds.", "properties": {}}, "caveats": ["The potential feels no long-range field, and it sets where the ions near the interface end up, and so the interface's dipole. Melting eight pairs again in r²SCAN moved their mean barriers by up to 0.7 eV, and the standard errors leave that out.", "A stack has a gap if r²SCAN gives it over 0.3 eV at its one k-point. The others are averaged in, and the mean is unsound if they are the majority.", "By our own rule, a cell is partly crystallised if its cations' strongest Bragg peak is over half a perfect crystal's. Glassy ones have 0.15 to 0.4 of it, and some lie between.", "The hybrid's gaps of these glasses can miss those of real films by about 2 eV either way. Silica's is 9.9 eV against a measured 8.9 (Afanas'ev and Stesmans, 2000)."], "this_stack": {"electron_barrier_ev": 1.323, "hole_barrier_ev": 3.002, "r2scan_gap_at_one_k_point_ev": 2.04}, "mean_of_all_stacks": {"electron_barrier_ev": 1.305, "hole_barrier_ev": 3.021, "percent_with_a_gap": 100.0}, "partly_crystallised": false, "strongest_bragg_peak_of_the_cations": 0.242, "mean_atom_of_the_channel_faces": {"bonds_to_insulator_anions": 2.125, "bonds_to_insulator_cations": 0.125, "bonds_along_the_face": 0.0, "share_with_under_four_bonds": 0.0}, "largest_force_left_ev_angstrom": 0.056, "quench_ps": 13.8, "structure_from_learned_potential": {"lattice_angstrom": [[11.347, 0.0, 0.0], [0.0, 11.347, 0.0], [0.0, 0.0, 30.303]], "sites_fractional": [["Al", 0.9532, 0.9676, 0.4897], ["Ga", 0.2478, 0.2428, 0.4579], ["Al", 0.9912, 0.4591, 0.4824], ["Ga", 0.2938, 0.7785, 0.4603], ["Al", 0.4744, 0.9992, 0.4798], ["Ga", 0.7597, 0.2601, 0.4616], ["Al", 0.4663, 0.4557, 0.4798], ["Ga", 0.7386, 0.7651, 0.4575], ["As", 0.1172, 0.3789, 0.4206], ["As", 0.3783, 0.1123, 0.4189], ["As", 0.1222, 0.8822, 0.4259], ["As", 0.3905, 0.6137, 0.4239], ["As", 0.6133, 0.3774, 0.4247], ["As", 0.8811, 0.1109, 0.4242], ["As", 0.6103, 0.8973, 0.4202], ["As", 0.8781, 0.6194, 0.4274], ["Al", 0.9969, 0.2449, 0.3755], ["Ga", 0.2442, 0.9934, 0.3739], ["Al", 0.0013, 0.7481, 0.3779], ["Ga", 0.2502, 0.5014, 0.3753], ["Al", 0.4999, 0.2475, 0.375], ["Ga", 0.7515, 0.0036, 0.3743], ["Al", 0.5026, 0.7508, 0.375], ["Ga", 0.7502, 0.5043, 0.3774], ["As", 0.1246, 0.125, 0.3277], ["As", 0.3754, 0.375, 0.3277], ["As", 0.1246, 0.625, 0.3277], ["As", 0.3754, 0.875, 0.3277], ["As", 0.6246, 0.125, 0.3277], ["As", 0.8754, 0.375, 0.3277], ["As", 0.6246, 0.625, 0.3277], ["As", 0.8754, 0.875, 0.3277], ["Al", 0.0, 0.0, 0.2808], ["Ga", 0.25, 0.25, 0.2808], ["Al", 0.0, 0.5, 0.2808], ["Ga", 0.25, 0.75, 0.2808], ["Al", 0.5, 0.0, 0.2808], ["Ga", 0.75, 0.25, 0.2808], ["Al", 0.5, 0.5, 0.2808], ["Ga", 0.75, 0.75, 0.2808], ["As", 0.1246, 0.375, 0.234], ["As", 0.3754, 0.125, 0.234], ["As", 0.1246, 0.875, 0.234], ["As", 0.3754, 0.625, 0.234], ["As", 0.6246, 0.375, 0.234], ["As", 0.8754, 0.125, 0.234], ["As", 0.6246, 0.875, 0.234], ["As", 0.8754, 0.625, 0.234], ["Al", 0.0, 0.25, 0.1872], ["Ga", 0.25, 0.0, 0.1872], ["Al", 0.0, 0.75, 0.1872], ["Ga", 0.25, 0.5, 0.1872], ["Al", 0.5, 0.25, 0.1872], ["Ga", 0.75, 0.0, 0.1872], ["Al", 0.5, 0.75, 0.1872], ["Ga", 0.75, 0.5, 0.1872], ["As", 0.1246, 0.125, 0.1404], ["As", 0.3754, 0.375, 0.1404], ["As", 0.1246, 0.625, 0.1404], ["As", 0.3754, 0.875, 0.1404], ["As", 0.6246, 0.125, 0.1404], ["As", 0.8754, 0.375, 0.1404], ["As", 0.6246, 0.625, 0.1404], ["As", 0.8754, 0.875, 0.1404], ["Al", 0.0025, 0.9944, 0.0918], ["Ga", 0.253, 0.2539, 0.0927], ["Al", 0.0013, 0.5022, 0.0928], ["Ga", 0.2546, 0.7478, 0.0935], ["Al", 0.5036, 0.9958, 0.0927], ["Ga", 0.7556, 0.2454, 0.0952], ["Al", 0.4999, 0.4984, 0.0945], ["Ga", 0.7539, 0.7534, 0.0922], ["As", 0.1307, 0.3842, 0.045], ["As", 0.3915, 0.1353, 0.0464], ["As", 0.1315, 0.8657, 0.0441], ["As", 0.3843, 0.6264, 0.047], ["As", 0.6347, 0.3765, 0.0507], ["As", 0.8743, 0.1219, 0.0465], ["As", 0.6241, 0.8689, 0.0439], ["As", 0.8959, 0.6417, 0.0444], ["Al", 0.0229, 0.2316, 0.0057], ["Ga", 0.2447, 0.0203, 0.0086], ["Al", 0.0427, 0.7317, 0.9868], ["Ga", 0.2468, 0.5268, 0.9985], ["Al", 0.5451, 0.238, 0.0004], ["Ga", 0.737, 0.0087, 0.9992], ["Al", 0.5255, 0.7194, 0.9952], ["Ga", 0.7517, 0.519, 0.0104], ["O", 0.9065, 0.4138, 0.5833], ["Sc", 0.8296, 0.896, 0.7048], ["O", 0.9906, 0.7994, 0.9404], ["O", 0.4133, 0.8554, 0.6691], ["O", 0.8729, 0.5252, 0.6649], ["O", 0.5017, 0.1034, 0.7874], ["Hf", 0.0886, 0.8524, 0.6498], ["Hf", 0.555, 0.9179, 0.6433], ["O", 0.2044, 0.7373, 0.7684], ["Hf", 0.7989, 0.6721, 0.6391], ["O", 0.7743, 0.9519, 0.9453], ["O", 0.627, 0.3162, 0.6445], ["O", 0.7404, 0.2028, 0.5212], ["O", 0.6993, 0.8121, 0.6595], ["O", 0.0979, 0.4748, 0.7932], ["O", 0.6382, 0.1306, 0.9774], ["O", 0.8148, 0.4757, 0.9547], ["O", 0.2293, 0.144, 0.5094], ["O", 0.7046, 0.851, 0.7476], ["O", 0.1112, 0.9052, 0.8223], ["O", 0.2821, 0.7018, 0.5188], ["O", 0.7217, 0.0702, 0.8637], ["O", 0.4484, 0.7904, 0.9541], ["Hf", 0.882, 0.1452, 0.8552], ["O", 0.1493, 0.606, 0.5913], ["O", 0.8639, 0.3669, 0.4889], ["Hf", 0.3078, 0.7777, 0.7142], ["O", 0.5748, 0.0107, 0.7042], ["Sc", 0.6062, 0.256, 0.7862], ["Hf", 0.9133, 0.253, 0.5429], ["O", 0.7017, 0.9887, 0.5818], ["O", 0.5503, 0.8112, 0.5828], ["O", 0.9085, 0.0589, 0.7035], ["O", 0.6086, 0.4202, 0.8093], ["O", 0.4009, 0.5316, 0.78], ["O", 0.3697, 0.6777, 0.8566], ["O", 0.2133, 0.1923, 0.8631], ["Hf", 0.4649, 0.7093, 0.5388], ["O", 0.2183, 0.3946, 0.7167], ["O", 0.9379, 0.0881, 0.7927], ["Hf", 0.0326, 0.8633, 0.883], ["Hf", 0.6974, 0.8995, 0.8915], ["O", 0.3275, 0.5113, 0.9449], ["Hf", 0.6371, 0.1515, 0.5723], ["O", 0.4118, 0.8404, 0.7668], ["O", 0.6746, 0.5321, 0.6168], ["O", 0.9285, 0.7857, 0.6646], ["Hf", 0.7946, 0.3856, 0.6347], ["O", 0.5005, 0.0948, 0.5262], ["Hf", 0.3768, 0.9056, 0.9144], ["O", 0.358, 0.2057, 0.6883], ["O", 0.2935, 0.2859, 0.7913], ["Hf", 0.549, 0.1931, 0.6869], ["O", 0.9313, 0.8424, 0.76], ["Hf", 0.3571, 0.2235, 0.5444], ["O", 0.4089, 0.6108, 0.5978], ["Hf", 0.8697, 0.2215, 0.7487], ["O", 0.055, 0.2353, 0.594], ["Hf", 0.2724, 0.5708, 0.6387], ["O", 0.6324, 0.7336, 0.5088], ["Hf", 0.7768, 0.4779, 0.8048], ["O", 0.7848, 0.2613, 0.8081], ["O", 0.8349, 0.7267, 0.5802], ["O", 0.1205, 0.1179, 0.9928], ["Hf", 0.2161, 0.2127, 0.7358], ["O", 0.6325, 0.8749, 0.825], ["O", 0.821, 0.8805, 0.4978], ["O", 0.05, 0.2662, 0.7503], ["O", 0.0438, 0.5962, 0.7213], ["O", 0.5372, 0.4983, 0.89], ["Hf", 0.1503, 0.156, 0.9256], ["O", 0.3899, 0.4195, 0.6489], ["Hf", 0.0879, 0.4395, 0.5744], ["Hf", 0.1232, 0.7266, 0.5424], ["O", 0.1455, 0.6289, 0.966], ["O", 0.5317, 0.3029, 0.9479], ["O", 0.8636, 0.8568, 0.8554], ["Hf", 0.3842, 0.4451, 0.7259], ["O", 0.0148, 0.0463, 0.8921], ["O", 0.7909, 0.252, 0.9032], ["Hf", 0.3946, 0.3693, 0.9121], ["O", 0.5436, 0.9937, 0.9094], ["O", 0.5386, 0.0953, 0.6275], ["Sc", 0.2717, 0.8067, 0.8255], ["O", 0.5036, 0.5284, 0.53], ["Hf", 0.5167, 0.4575, 0.5996], ["O", 0.0226, 0.0007, 0.6187], ["Hf", 0.0577, 0.6414, 0.7841], ["O", 0.0124, 0.2714, 0.9494], ["Hf", 0.7803, 0.779, 0.8019], ["O", 0.9934, 0.2888, 0.8572], ["O", 0.6609, 0.6345, 0.8074], ["O", 0.8079, 0.4875, 0.8701], ["Sc", 0.1256, 0.0326, 0.5611], ["O", 0.2657, 0.3653, 0.5765], ["O", 0.151, 0.9127, 0.7077], ["Hf", 0.724, 0.8358, 0.5522], ["O", 0.1982, 0.7172, 0.6645], ["Hf", 0.0604, 0.97, 0.7666], ["O", 0.1282, 0.1849, 0.6749], ["O", 0.882, 0.6299, 0.7988], ["O", 0.3667, 0.6096, 0.6978], ["Hf", 0.5536, 0.9383, 0.7687], ["O", 0.3671, 0.3388, 0.4897], ["O", 0.9028, 0.2985, 0.6802], ["O", 0.2809, 0.137, 0.5957], ["Hf", 0.6859, 0.5621, 0.9154], ["O", 0.2752, 0.0213, 0.9455], ["O", 0.9748, 0.0897, 0.5266], ["Hf", 0.3493, 0.1307, 0.826], ["O", 0.5165, 0.3003, 0.5682], ["O", 0.5137, 0.3267, 0.733], ["O", 0.2736, 0.2732, 0.9404], ["Hf", 0.1565, 0.3637, 0.8376], ["Hf", 0.2483, 0.2731, 0.6371], ["O", 0.2966, 0.4533, 0.8629], ["O", 0.8709, 0.4113, 0.7527], ["O", 0.0604, 0.3469, 0.5192], ["Hf", 0.969, 0.1522, 0.6449], ["Hf", 0.0271, 0.4315, 0.7107], ["O", 0.4772, 0.2212, 0.8684], ["O", 0.3549, 0.9621, 0.8493], ["O", 0.4145, 0.8613, 0.4951], ["O", 0.8158, 0.2072, 0.604], ["O", 0.6303, 0.6094, 0.9791], ["O", 0.2222, 0.0691, 0.7742], ["Hf", 0.2157, 0.6079, 0.8976], ["O", 0.1076, 0.6866, 0.85], ["O", 0.0844, 0.4723, 0.8924], ["O", 0.6963, 0.1985, 0.7304], ["Hf", 0.5005, 0.5718, 0.8288], ["O", 0.1327, 0.4306, 0.6436], ["O", 0.1696, 0.8507, 0.59], ["O", 0.0416, 0.5714, 0.5203], ["Hf", 0.9241, 0.3873, 0.9092], ["Hf", 0.6205, 0.164, 0.9089], ["O", 0.058, 0.883, 0.5202], ["O", 0.6847, 0.7229, 0.8973], ["O", 0.2231, 0.812, 0.8995]]}, "structure_after_r2scan": {"lattice_angstrom": [[11.347, 0.0, 0.0], [0.0, 11.347, 0.0], [0.0, 0.0, 30.303]], "sites_fractional": [["Al", 0.9392, 0.9795, 0.4895], ["Ga", 0.2397, 0.2472, 0.4571], ["Al", 0.9812, 0.4695, 0.4814], ["Ga", 0.286, 0.7822, 0.4593], ["Al", 0.4654, 0.0046, 0.4789], ["Ga", 0.7532, 0.2658, 0.46], ["Al", 0.457, 0.4617, 0.4791], ["Ga", 0.7317, 0.767, 0.4575], ["As", 0.111, 0.3835, 0.4206], ["As", 0.3712, 0.1173, 0.4185], ["As", 0.1184, 0.8846, 0.425], ["As", 0.3838, 0.6174, 0.4235], ["As", 0.6066, 0.3811, 0.4243], ["As", 0.8753, 0.1157, 0.4239], ["As", 0.6059, 0.8996, 0.4199], ["As", 0.8724, 0.6236, 0.4273], ["Al", 0.9966, 0.2455, 0.3754], ["Ga", 0.2431, 0.9927, 0.3735], ["Al", 0.001, 0.7489, 0.3776], ["Ga", 0.2481, 0.5004, 0.375], ["Al", 0.4983, 0.2475, 0.3748], ["Ga", 0.7498, 0.0028, 0.374], ["Al", 0.5008, 0.7505, 0.3749], ["Ga", 0.7478, 0.5035, 0.3772], ["As", 0.1246, 0.125, 0.3277], ["As", 0.3754, 0.375, 0.3277], ["As", 0.1246, 0.625, 0.3277], ["As", 0.3754, 0.875, 0.3277], ["As", 0.6246, 0.125, 0.3277], ["As", 0.8754, 0.375, 0.3277], ["As", 0.6246, 0.625, 0.3277], ["As", 0.8754, 0.875, 0.3277], ["Al", 0.0, 0.0, 0.2808], ["Ga", 0.25, 0.25, 0.2808], ["Al", 0.0, 0.5, 0.2808], ["Ga", 0.25, 0.75, 0.2808], ["Al", 0.5, 0.0, 0.2808], ["Ga", 0.75, 0.25, 0.2808], ["Al", 0.5, 0.5, 0.2808], ["Ga", 0.75, 0.75, 0.2808], ["As", 0.1246, 0.375, 0.234], ["As", 0.3754, 0.125, 0.234], ["As", 0.1246, 0.875, 0.234], ["As", 0.3754, 0.625, 0.234], ["As", 0.6246, 0.375, 0.234], ["As", 0.8754, 0.125, 0.234], ["As", 0.6246, 0.875, 0.234], ["As", 0.8754, 0.625, 0.234], ["Al", 0.0, 0.25, 0.1872], ["Ga", 0.25, 0.0, 0.1872], ["Al", 0.0, 0.75, 0.1872], ["Ga", 0.25, 0.5, 0.1872], ["Al", 0.5, 0.25, 0.1872], ["Ga", 0.75, 0.0, 0.1872], ["Al", 0.5, 0.75, 0.1872], ["Ga", 0.75, 0.5, 0.1872], ["As", 0.1246, 0.125, 0.1404], ["As", 0.3754, 0.375, 0.1404], ["As", 0.1246, 0.625, 0.1404], ["As", 0.3754, 0.875, 0.1404], ["As", 0.6246, 0.125, 0.1404], ["As", 0.8754, 0.375, 0.1404], ["As", 0.6246, 0.625, 0.1404], ["As", 0.8754, 0.875, 0.1404], ["Al", 0.0006, 0.9959, 0.0911], ["Ga", 0.253, 0.252, 0.0924], ["Al", 0.0007, 0.5016, 0.0929], ["Ga", 0.253, 0.7486, 0.0936], ["Al", 0.5003, 0.9981, 0.0927], ["Ga", 0.7545, 0.2455, 0.0948], ["Al", 0.4987, 0.4985, 0.0943], ["Ga", 0.752, 0.7533, 0.0932], ["As", 0.1281, 0.3807, 0.045], ["As", 0.388, 0.1331, 0.044], ["As", 0.1277, 0.864, 0.0435], ["As", 0.3806, 0.6255, 0.0467], ["As", 0.6307, 0.3745, 0.0497], ["As", 0.8687, 0.1198, 0.0443], ["As", 0.6193, 0.8673, 0.0456], ["As", 0.8899, 0.6395, 0.0449], ["Al", 0.0188, 0.2309, 0.0045], ["Ga", 0.2414, 0.0147, 0.0057], ["Al", 0.0329, 0.7271, 0.9885], ["Ga", 0.2416, 0.5237, 0.9993], ["Al", 0.5414, 0.2374, 0.9985], ["Ga", 0.7278, 0.0025, 0.9982], ["Al", 0.5212, 0.7214, 0.9962], ["Ga", 0.7454, 0.5189, 0.0099], ["O", 0.8935, 0.4294, 0.5843], ["Sc", 0.8189, 0.909, 0.7013], ["O", 0.9829, 0.793, 0.9413], ["O", 0.4001, 0.8711, 0.6648], ["O", 0.8441, 0.5436, 0.6677], ["O", 0.4909, 0.1117, 0.7871], ["Hf", 0.0756, 0.8674, 0.6472], ["Hf", 0.5444, 0.9336, 0.6402], ["O", 0.1778, 0.7798, 0.7632], ["Hf", 0.7797, 0.6856, 0.6378], ["O", 0.7554, 0.9244, 0.947], ["O", 0.6112, 0.3361, 0.6451], ["O", 0.731, 0.2104, 0.5194], ["O", 0.6849, 0.8273, 0.6585], ["O", 0.0806, 0.4689, 0.7866], ["O", 0.6311, 0.1265, 0.9746], ["O", 0.8036, 0.472, 0.9541], ["O", 0.2193, 0.1501, 0.5089], ["O", 0.6988, 0.8693, 0.7456], ["O", 0.0924, 0.8865, 0.8276], ["O", 0.2706, 0.7088, 0.518], ["O", 0.7191, 0.061, 0.8694], ["O", 0.4466, 0.7909, 0.9543], ["Hf", 0.8698, 0.1435, 0.8517], ["O", 0.1364, 0.6184, 0.591], ["O", 0.8548, 0.3751, 0.4874], ["Hf", 0.2983, 0.797, 0.7102], ["O", 0.561, 0.0226, 0.7024], ["Sc", 0.5965, 0.2691, 0.7839], ["Hf", 0.9015, 0.2659, 0.5422], ["O", 0.6848, 0.9967, 0.581], ["O", 0.5371, 0.8195, 0.5813], ["O", 0.8824, 0.076, 0.6986], ["O", 0.6145, 0.4338, 0.8063], ["O", 0.3981, 0.5488, 0.7843], ["O", 0.4121, 0.7312, 0.8552], ["O", 0.1988, 0.1969, 0.8623], ["Hf", 0.4538, 0.7146, 0.538], ["O", 0.2114, 0.3918, 0.7174], ["O", 0.9364, 0.0781, 0.7914], ["Hf", 0.0113, 0.8802, 0.8874], ["Hf", 0.678, 0.8916, 0.8912], ["O", 0.3168, 0.5108, 0.9437], ["Hf", 0.6254, 0.1608, 0.5695], ["O", 0.4068, 0.8465, 0.7626], ["O", 0.6591, 0.5466, 0.6144], ["O", 0.9162, 0.7988, 0.6609], ["Hf", 0.781, 0.4027, 0.6358], ["O", 0.4901, 0.1014, 0.5251], ["Hf", 0.3658, 0.8852, 0.9099], ["O", 0.3461, 0.2061, 0.6873], ["O", 0.2768, 0.2865, 0.7904], ["Hf", 0.5359, 0.206, 0.6856], ["O", 0.922, 0.8477, 0.756], ["Hf", 0.3447, 0.2333, 0.5443], ["O", 0.3956, 0.6188, 0.5979], ["Hf", 0.8595, 0.2167, 0.7471], ["O", 0.0407, 0.2535, 0.5929], ["Hf", 0.2582, 0.5827, 0.6389], ["O", 0.6216, 0.7374, 0.5076], ["Hf", 0.7771, 0.4982, 0.8033], ["O", 0.7683, 0.2327, 0.8055], ["O", 0.8196, 0.7372, 0.5787], ["O", 0.1179, 0.1178, 0.9924], ["Hf", 0.2064, 0.2075, 0.7342], ["O", 0.6289, 0.8836, 0.8222], ["O", 0.809, 0.8895, 0.4968], ["O", 0.0402, 0.2591, 0.7508], ["O", 0.0465, 0.5981, 0.7193], ["O", 0.5242, 0.5023, 0.8858], ["Hf", 0.1495, 0.1553, 0.9261], ["O", 0.3765, 0.4313, 0.6508], ["Hf", 0.0747, 0.4512, 0.5745], ["Hf", 0.112, 0.7365, 0.541], ["O", 0.1308, 0.619, 0.9686], ["O", 0.5266, 0.3062, 0.9466], ["O", 0.8526, 0.8614, 0.8569], ["Hf", 0.3694, 0.46, 0.7297], ["O", 0.0027, 0.0541, 0.8942], ["O", 0.7763, 0.2531, 0.9004], ["Hf", 0.3879, 0.3695, 0.9095], ["O", 0.5277, 0.9898, 0.9058], ["O", 0.5301, 0.1112, 0.6263], ["Sc", 0.2658, 0.7996, 0.8241], ["O", 0.4914, 0.534, 0.5296], ["Hf", 0.5032, 0.4654, 0.6004], ["O", 0.0123, 0.0174, 0.6169], ["Hf", 0.0584, 0.6467, 0.7814], ["O", 0.0083, 0.2724, 0.948], ["Hf", 0.7791, 0.7946, 0.7988], ["O", 0.9763, 0.2908, 0.8539], ["O", 0.6668, 0.6486, 0.7971], ["O", 0.7953, 0.4897, 0.8691], ["Sc", 0.1151, 0.041, 0.5591], ["O", 0.2563, 0.3755, 0.5762], ["O", 0.1383, 0.936, 0.7033], ["Hf", 0.7095, 0.844, 0.5502], ["O", 0.1885, 0.7349, 0.6618], ["Hf", 0.064, 0.9547, 0.7686], ["O", 0.1144, 0.2, 0.6737], ["O", 0.8899, 0.6457, 0.8018], ["O", 0.3459, 0.6223, 0.7003], ["Hf", 0.5453, 0.9486, 0.7666], ["O", 0.3575, 0.3448, 0.4886], ["O", 0.8963, 0.3152, 0.6799], ["O", 0.2676, 0.1487, 0.5955], ["Hf", 0.672, 0.5573, 0.9151], ["O", 0.2615, 0.0074, 0.9416], ["O", 0.9628, 0.1019, 0.5263], ["Hf", 0.3368, 0.1315, 0.8261], ["O", 0.5047, 0.3078, 0.5682], ["O", 0.4945, 0.3389, 0.7329], ["O", 0.2744, 0.2688, 0.9402], ["Hf", 0.1401, 0.362, 0.8341], ["Hf", 0.2387, 0.2857, 0.6375], ["O", 0.2747, 0.448, 0.8641], ["O", 0.8628, 0.4088, 0.7558], ["O", 0.0488, 0.36, 0.519], ["Hf", 0.9555, 0.1687, 0.6426], ["Hf", 0.0243, 0.4296, 0.7157], ["O", 0.464, 0.2248, 0.8677], ["O", 0.3307, 0.9661, 0.8486], ["O", 0.4058, 0.8665, 0.4937], ["O", 0.8014, 0.2215, 0.6033], ["O", 0.6255, 0.6125, 0.9782], ["O", 0.2144, 0.066, 0.7751], ["Hf", 0.192, 0.5929, 0.9004], ["O", 0.1633, 0.6498, 0.8362], ["O", 0.0583, 0.4788, 0.8904], ["O", 0.6828, 0.2157, 0.7271], ["Hf", 0.5105, 0.6012, 0.8283], ["O", 0.126, 0.4422, 0.6437], ["O", 0.1573, 0.8644, 0.5876], ["O", 0.0306, 0.5828, 0.5192], ["Hf", 0.9062, 0.3818, 0.9086], ["Hf", 0.6075, 0.1606, 0.9073], ["O", 0.0459, 0.894, 0.5182], ["O", 0.666, 0.7097, 0.8882], ["O", 0.2091, 0.7893, 0.8985]]}, "definitions": "The barrier for holes is the channel's valence edge less the insulator's, and that for electrons is the insulator's conduction edge less the channel's. By our own rule, the glass's valence edge passes over one filled level for every 20 anions, which in oxides usually puts it 0.2 to 0.7 eV under the highest, and with nitrogen can put it further. Its conduction edge passes over up to as many empty levels that are spread over fewer than ten atoms.", "run_times": ["r²SCAN and HSE06 on the channel's crystal in our DFT code (8 atoms): 41 s on 16 vCPUs (AMD EPYC).", "melt, quench and vibrations of the glass with PET-MAD, 6 runs (106 atoms): 2,211 to 2,326 s each on 4 vCPUs (AMD EPYC).", "r²SCAN relaxation of the glass in our DFT code, 6 runs (106 atoms): 157 to 809 s each on 16 vCPUs (AMD EPYC, Intel Xeon).", "levels of the glass in our DFT code, once with HSE06 and twice with dielectric-dependent PBE0, 6 runs (106 atoms): 526 to 819 s each on 16 vCPUs (AMD EPYC, Intel Xeon).", "melt and quench of the insulator on the channel with PET-MAD, 10 runs (227 atoms): 1,003 to 1,336 s each on 16 vCPUs (AMD EPYC).", "r²SCAN relaxation of the stack in our DFT code, 10 runs (227 atoms): 254 to 584 s each on 16 vCPUs (Intel Xeon)."]}